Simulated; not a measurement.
{"formula": "PdAu3F9", "space_group": "Cc", "property": "Mössbauer parameters", "of": {"nucleus": "197Au"}, "method": {"name": "r²SCAN", "program": "dft", "known_error": "Those of linear gold(I) were 11 to 38% too small, and those of square-planar gold(III) up to 1.9 mm/s off, most of all where the measured one is near zero."}, "notes": ["Spin–orbit coupling is left out, which can move the gradients at and beside Au. In our tests it moved some heavy elements' by next to nothing, and Bi's in Bi₂Se₃ by over half.", "Where the asymmetry is near 1, the signs and Vzz's axis say little.", "The line was fitted to shifts from −1.47 to +2.45 mm/s, so one outside that range may be further off."], "caution": "The crystal's structure or ground state is in some doubt; see the notes after the results.", "structure": {"cell": {"a": 14.232, "b": 7.771, "c": 9.27, "beta": 127.73}, "sites": [["Pd", "4a", 0, 0.1563, 0], ["Au", "4a", -0.0087, 0.3827, 0.6429], ["Au", "4a", 0.2341, 0.1292, 0.6316], ["Au", "4a", 0.3096, 0.4312, 0.6626], ["F", "4a", 0.0542, 0.1217, 0.2419], ["F", "4a", 0.0261, 0.4048, 0.0409], ["F", "4a", 0.1432, 0.2342, 0.709], ["F", "4a", 0.1634, 0.1231, 0.0832], ["F", "4a", 0.1663, 0.4694, 0.4197], ["F", "4a", 0.3417, 0.316, 0.414], ["F", "4a", 0.3381, 0.023, 0.5801], ["F", "4a", 0.4543, 0.4033, 0.9245], ["F", "4a", 0.4337, 0.3171, 0.2375]], "relaxed_in": "r²SCAN", "starting_structure": "a calculated one from the Alexandria database"}, "values": {"sites": {"Au1": {"isomer_shift_mm_per_s": null, "quadrupole_splitting_mm_per_s": -0.56, "Vzz_1e21_V_per_m2": -4.74, "asymmetry": 0.87, "Vzz_axis": "at 55° to its shortest bond (to F)"}, "Au2": {"isomer_shift_mm_per_s": null, "quadrupole_splitting_mm_per_s": -1.25, "Vzz_1e21_V_per_m2": -11.1, "asymmetry": 0.64, "Vzz_axis": "at 87° to its shortest bond (to F)"}, "Au3": {"isomer_shift_mm_per_s": null, "quadrupole_splitting_mm_per_s": 3.65, "Vzz_1e21_V_per_m2": 32.2, "asymmetry": 0.65, "Vzz_axis": "at 81° to its shortest bond (to F)"}}}, "ground_state": {"method": "r²SCAN", "program": "dft", "energy_above_hull_meV_per_atom": null, "magnetic_order": "none"}, "notes_on_the_results": {"notes": ["The parameters are for atoms at rest. Velocities are for the γ ray of 77.3 keV. The splitting has the sign of eQVzz, for the ground level's tabulated quadrupole moment Q of +547 mb (Stone, IAEA, INDC(NDS)-0833, 2021). A site's number counts its element's sites in the structure's order.", "At Au1 the isomer shift comes out as −7.14 mm/s.", "At Au2 the isomer shift comes out as −1.87 mm/s.", "At Au3 the isomer shift comes out as −0.93 mm/s.", "By Löwdin's projections in the DFT code, Au1's d orbitals hold 9.38 electrons, and dxy + dx²−y² − (dxz + dyz)/2 − dz² is −0.13, with z along the axis of Vzz; Au2's d orbitals hold 9.18 electrons, and dxy + dx²−y² − (dxz + dyz)/2 − dz² is −0.59, with z along the axis of Vzz; Au3's d orbitals hold 9.23 electrons, and dxy + dx²−y² − (dxz + dyz)/2 − dz² is +0.06, with z along the axis of Vzz. These counts move charge from anions to cations, so they compare only between sites with like neighbours, and to about 0.03 electron. A positive imbalance makes Vzz more positive, but uneven p orbitals, which aren't counted, often outweigh it.", "The isomer shift is against a source in Pt, from the density at the nucleus by a straight line that is fitted to the measured shifts of 12 sites. It misses those by nearly a fifth of their range, so the shift isn't given as a value.", "The remaining notes are on the crystal's structure and ground state.", "The crystal's relaxation moved far from the starting structure.", "The ground state's bands, in r²SCAN, touch or overlap only slightly, and that functional can close a real gap.", "Spin–orbit coupling takes the ground state's density of states at the Fermi level from 0.07 to 0.10 per eV per atom.", "We don't give the energy above the hull, which is in doubt."]}, "run_times": {"this_property": ["r²SCAN single point with electric field gradients (26 atoms, 288 k-points): 2.2 min on 16 vCPUs (Intel Xeon).", "r²SCAN single point with electric field gradients on a coarser k-mesh as a check (26 atoms, 144 k-points): 3.1 min on 4 vCPUs (Intel Xeon).", "r²SCAN single point (26 atoms, 240 k-points): 78 s on 16 vCPUs (AMD EPYC).", "Together these used 68 vCPU-minutes."]}}